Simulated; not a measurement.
{"formula": "Hf2SnF11", "space_group": "Ibam", "property": "band gap", "method": {"name": "HSE06, without phonons or spin–orbit coupling, but for the values that name the coupling", "program": "dft", "known_error": "We have no test on such magnets, and in our tests on 44 magnetic insulators of 3d metals HSE06 missed the measured gap by 0.7 eV on average."}, "notes": ["Whether the gap is direct is judged in the zone of the magnetic cell, which is twice as large as the crystal's primitive cell and folds its bands.", "That is with the moments along c, and is only an estimate, since a magnet's band edges may be other states in the two methods.", "The remaining notes are on the crystal's structure and ground state.", "r²SCAN can choose the wrong magnetic order, or give one to a crystal that really has none."], "caution": "The crystal's structure or ground state is in some doubt; see the notes after the results.", "values": {"band_gap_eV": 1.58, "gap_type": "indirect", "least_direct_gap_eV": 1.63, "band_gap_with_spin_orbit_eV": 1.58, "sizes_of_the_largest_moments_within_atomic_spheres_μB": {"Sn": 0.28}}, "structure": {"cell": {"a": 7.694, "b": 9.847, "c": 10.485}, "sites": [["Hf", "8j", 0.1373, 0.3186, 0], ["Sn", "4a", 0, 0, 0.25], ["F", "4d", 0.5, 0, 0], ["F", "8j", 0.1278, 0.7187, 0], ["F", "16k", 0.103, 0.1822, 0.1425], ["F", "16k", 0.2296, 0.0732, 0.3662]], "relaxed_in": "r²SCAN", "starting_structure": "a calculated one from the Alexandria database"}, "ground_state": {"method": "r²SCAN", "program": "dft", "energy_above_hull_meV_per_atom": 112, "band_gap_eV": 0.72, "band_gap_with_spin_orbit_eV": 0.72, "magnetic_order": "antiferromagnetic"}, "notes_on_the_results": {"notes": ["Spin–orbit coupling doesn't change the gap in r²SCAN on this structure, and so is taken not to change HSE06's.", "The remaining notes are on the crystal's structure and ground state.", "By the formula's charges, its Sn has a partly filled s shell, so in the real crystal those ions may split into two valences, and have no moments. In our tests the lowest forms of BaBiO₃, SrBiO₃ and BiO₂ had two Bi sites and no moments."]}, "run_times": {"this_property": ["HSE06 single point with band energies (56 atoms, 8 k-points, bands at 2 k-points, spin-polarised): 39 s on 32 vCPUs (AMD EPYC)."]}}